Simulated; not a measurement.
{"formula": "Cs2BaUSe4", "space_group": "P2/m", "property": "band gap", "method": {"name": "HSE06, without phonons or spin–orbit coupling", "program": "dft", "known_error": "We have no test on such magnets, and in our tests on four magnetic dioxides of actinides HSE06 missed the measured gap by 0.3 eV on average."}, "notes": ["The least direct gap is taken within one spin.", "HSE06 with spin–orbit coupling isn't set up here for magnets.", "Spin–orbit coupling, which is left out, splits a partly filled f shell, and may change this gap markedly.", "Coordinates of k are in the reciprocal axes of the conventional cell.", "The remaining notes are on the crystal's structure and ground state.", "A partly filled 5f shell has several states in r²SCAN, and a calculation can end in one that is up to 0.1 eV per atom above the lowest, with another gap and another ranking of the magnetic orders.", "The ground state's moments on uranium are the spins alone, without the orbital moments that spin–orbit coupling brings. The real moments on uranium, and their order, may be quite different, or they may vanish.", "r²SCAN puts the filled 5f levels of uranium too high and the empty ones too low, so the real gap may be much wider than r²SCAN's.", "r²SCAN+rVV10 can choose the wrong magnetic order, or give one to a crystal that really has none."], "caution": "The crystal's structure or ground state is in some doubt; see the notes after the results.", "values": {"band_gap_eV": 2.25, "gap_type": "indirect", "valence_top_at": "Γ", "conduction_bottom_at": "zone-boundary point k = (0, 0.5, 0.5)", "least_direct_gap_eV": 2.45, "least_direct_gap_at": "zone-boundary point k = (0, 0.5, 0)", "band_gap_with_spin_orbit_eV": null}, "structure": {"cell": {"a": 7.911, "b": 4.467, "c": 8.66, "beta": 107.17}, "sites": [["Cs", "1a", 0, 0, 0], ["Cs", "1e", 0.5, 0.5, 0], ["Ba", "1f", 0, 0.5, 0.5], ["U", "1g", 0.5, 0, 0.5], ["Se", "2m", 0.2726, 0, 0.6945], ["Se", "2n", 0.2969, 0.5, 0.3114]], "relaxed_in": "r²SCAN+rVV10", "starting_structure": "a calculated one from the Alexandria database"}, "ground_state": {"method": "r²SCAN+rVV10", "program": "dft", "energy_above_hull_meV_per_atom": 0, "band_gap_eV": 0.55, "band_gap_with_spin_orbit_eV": 0.49, "magnetic_order": "ferromagnetic", "kind_of_order_is_decided_in_this_method": false}, "notes_on_the_results": {"notes": ["Both edges belong to the majority spin.", "The remaining notes are on the crystal's structure and ground state.", "The magnetic order is undecided, since the lowest states are too close to rank with confidence."]}, "run_times": {"this_property": ["HSE06 single point with band energies, 2 runs (8 atoms, 45 k-points, bands at 9 k-points, spin-polarised): 5.8 to 17 min each on 16 vCPUs.", "PBEsol+U single point, 2 runs (8 atoms, 12 k-points, spin-polarised): 17 to 95 s each on 4 vCPUs (Intel Xeon).", "PBEsol+U search for the lowest filling of the orbitals (8 atoms, 12 k-points, spin-polarised, light settings): 4.2 min on 4 vCPUs (Intel Xeon).", "Together these used 6.4 vCPU-hours."]}}